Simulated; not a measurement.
{"material": "amorphous Ge₂₅In₂₀As₆Se₄₉", "nominal_atomic_percent": {"As": 6.0, "Ge": 25.0, "In": 20.0, "Se": 49.0}, "how_its_cells_were_made": "A learned potential (a NEP) cooled 6 melts of about 100 atoms (starting temperature 1200 K) at 0.7 K/ps, under 0.3 GPa, and another, PET-MAD, annealed them. VASP, in r²SCAN+rVV10 without spin, then relaxed each glass's atoms and volume at 0 K. The melts were cooled under a load, which was chosen to bring six trial glasses near their measured densities. So fast a quench leaves more disorder than a real glass has, and the composition may really crystallise or unmix.", "cell": "Number 3 of 6. One cell's values scatter about the glass's.", "atoms_in_the_cell": {"As": 6, "Ge": 25, "In": 20, "Se": 49}, "structure": {"method": "A learned potential's quench, last relaxed in r²SCAN+rVV10 by our DFT code.", "cubic_cell_side_angstrom": 13.878, "positions_angstrom": {"As": [[13.38, 13.05, 13.28], [2.3, 9.22, 6.55], [0.46, 2.26, 9.21], [1.3, 13.77, 11.84], [4.13, 12.16, 4.67], [0.03, 13.74, 9.73]], "Ge": [[7.92, 12.45, 10.17], [0.01, 13.71, 3.43], [8.2, 3.16, 8.36], [0.12, 3.39, 4.89], [0.86, 11.69, 0.86], [5.52, 9.37, 8.37], [6.24, 6.81, 0.41], [6.41, 9.59, 11.93], [2.81, 2.52, 10.01], [12.97, 1.37, 0.56], [1.81, 8.25, 8.77], [7.2, 3.64, 5.55], [12.64, 7.35, 2.17], [6.4, 11.74, 4.07], [5.23, 4.16, 12.05], [10.22, 3.08, 4.38], [9.47, 13.42, 3.08], [0.57, 5.93, 9.13], [10.56, 0.77, 1.0], [1.01, 11.26, 7.5], [6.91, 1.98, 0.98], [12.33, 13.44, 6.72], [11.35, 4.8, 9.62], [0.49, 2.73, 2.36], [4.26, 8.93, 3.22]], "In": [[11.05, 9.62, 8.37], [7.82, 9.81, 1.6], [4.06, 1.57, 0.42], [4.39, 0.9, 4.47], [5.15, 6.22, 10.13], [0.2, 7.98, 5.49], [2.43, 11.41, 11.29], [4.67, 0.56, 9.99], [12.73, 4.98, 13.29], [2.35, 5.88, 2.83], [4.77, 11.89, 0.49], [13.39, 8.74, 12.05], [11.39, 13.84, 10.58], [4.43, 4.91, 6.1], [9.86, 10.53, 5.08], [10.37, 6.36, 6.17], [1.44, 1.9, 6.74], [5.02, 11.81, 7.16], [9.24, 2.74, 12.19], [9.64, 7.95, 12.84]], "Se": [[10.27, 2.43, 9.74], [6.62, 2.25, 11.5], [3.85, 8.75, 10.18], [5.75, 4.26, 0.55], [5.97, 7.09, 7.75], [7.15, 7.11, 11.82], [12.21, 10.97, 6.28], [8.04, 12.4, 5.62], [1.39, 5.44, 5.29], [10.41, 5.38, 11.96], [8.54, 7.19, 1.31], [4.96, 9.31, 0.77], [4.97, 12.31, 11.78], [11.89, 8.8, 0.42], [6.56, 13.64, 8.37], [0.54, 6.38, 11.68], [9.7, 0.07, 12.65], [8.48, 10.45, 13.02], [0.98, 8.14, 2.65], [2.99, 12.4, 8.74], [2.93, 3.31, 12.28], [9.0, 1.96, 6.3], [6.63, 9.35, 4.03], [1.67, 9.85, 13.43], [6.49, 2.27, 3.54], [9.42, 2.98, 0.96], [12.54, 7.34, 7.77], [4.8, 6.5, 3.22], [11.68, 8.0, 4.27], [2.71, 13.12, 1.4], [11.92, 3.98, 6.0], [2.89, 2.48, 2.91], [1.32, 4.55, 0.9], [13.75, 11.3, 2.96], [9.24, 5.51, 8.48], [3.25, 4.68, 8.93], [0.94, 13.34, 5.74], [7.51, 9.97, 9.68], [11.62, 0.29, 4.38], [9.09, 8.71, 6.78], [11.03, 9.38, 10.99], [8.7, 5.22, 4.37], [6.9, 12.61, 1.87], [10.06, 12.35, 8.82], [11.74, 5.22, 1.83], [4.04, 1.99, 6.77], [10.13, 11.01, 2.55], [13.1, 2.59, 12.39], [0.46, 10.03, 9.86]]}}, "density": {"method": "The volume that VASP's r²SCAN+rVV10 gave after the learned potential's quench.", "known_error": "It was about 4% under the measured density in 32 chalcogenide glasses and films.", "g_per_cm3": 5.24}, "thermal_conductivity": {"method": "Calculated by the harmonic theory of Allen and Feldman, in r²SCAN+rVV10 without spin, by our plane-wave PAW DFT code. That relaxed the cell's atoms again at its volume, to 0.003 eV/Å, and found its force constants by perturbation theory, at 300 eV and Γ. They were interpolated to 4×4×4 wavevectors, with the long-ranged forces of the Born charges. A mode's diffusivity sums its couplings to the others by the heat flux, and we gave that sum's delta function a Gaussian's standard deviation of 0.41 meV, which is four spacings of the lower half of the modes. The modes have Bose–Einstein statistics, and the structure is frozen at every temperature. Anharmonicity, the long free paths of sound waves, any electrons' heat and a film's interfaces are left out.", "known_error": "It usually reads low, and it failed its check on changes. For about 35 chalcogenide glasses and films at room temperature, it gave a median of about 0.75 of the measured value, and 0.6 to 1.15 for eight in ten. Most bulk selenides read about 0.7, as did Ge₂Sb₂Te₅, the best-measured film, while one laboratory's films and two Te-rich glasses mostly read high. It followed the changes among bulk Ge–Ga–Se glasses, but among like tellurides it did worse than assuming none. Other temperatures are unchecked, and many such glasses soften or crystallise below 600 K.", "at_300_k_w_per_m_k": 0.232, "along_x_y_and_z_at_300_k_w_per_m_k": [0.238, 0.208, 0.249], "by_temperature_w_per_m_k": {"100 K": 0.202, "150 K": 0.219, "200 K": 0.226, "250 K": 0.23, "300 K": 0.232, "400 K": 0.234, "500 K": 0.235, "600 K": 0.235}}, "dielectric_response": {"method": "Perturbation theory in r²SCAN+rVV10 by our DFT code, on one shifted k-point, with the ions' part from the harmonic modes at Γ. One soft mode can dominate that part in a cell.", "known_error": "These weren't checked against measurements, and defect levels in a quenched cell's gap can inflate them. In 99 chalcogenide cells the electronic constant was a median 6% above that of a method in VASP, and the static one 9%. In this cell, the program warned that the k-points may be too few for this response.", "electronic_dielectric_constant": 11.9, "static_dielectric_constant": 25.1, "mean_born_charges_e": {"As": -0.88, "Ge": 2.23, "In": 3.21, "Se": -2.34}}, "run_times": ["r²SCAN+rVV10 relaxation, perturbation theory with a field and Allen–Feldman sums in our DFT code (100 atoms): 1,003 s on 16 vCPUs (AMD EPYC)."]}